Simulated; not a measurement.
{"what": "Modifying a surface, as before an etch: added Br, on bare Al(110)", "coverage": "12 Br atoms in the cell, which is 13.3 per nm², or 3/2 for each (1×1) cell of the unreconstructed face", "series": "The coverage changes, through 1, 2, 4, 6, 8, 12 and 16 in the cell.", "method": "Plane-wave PAW DFT in our DFT code, with a smooth cutoff centred on 570 eV, a shifted 3×4 mesh, a dipole correction, and Gaussian smearing of 0.2 eV, extrapolated to zero. Slabs and gases were relaxed in r²SCAN+rVV10. RPBE and rev-vdW-DF2 are single points on the r²SCAN+rVV10 structures and lattice, and of those only rev-vdW-DF2 has dispersion. The cell keeps the untreated lattice, so a modified layer can be strained. Energies have no zero-point, thermal or spin–orbit terms, and none is a barrier. Each slab's energy had a search for lower electronic states, spin-polarised ones included. Each gas is the lowest of a few shapes, in each functional's own lowest spin, which needn't be the measured ground state.", "starting_surface": "Al₆₄, over 90.0 Å². The slab was cut from the bulk crystal, with 8 atomic layers. The lowest 3 are held at the bulk's places.", "search": "Basin hopping with short anneals, on the learned potentials PET-MAD-XS and PET-MAD-S (1.6), which have no spin, tried 12,861 structures, with the added atoms on the surface, in its bonds and beneath it. From the lowest, 200 more were tried on another learned potential. The lowest structures at a neighbouring coverage (after a further search) and with other added elements were also tried here, first on a learned potential. The surface's own atoms could move, but none was added or lost. A structure didn't count if a molecule had come off, if two like added atoms had bonded, if one lay among the held atoms, or if it stood over 6 Å above the starting top. DFT calculated 20 of them and relaxed 10, with PET-MAD-S choosing the optimiser's steps. DFT ranked them without spin, apart from the few that had a search for lower states. The lowest in this cell needn't be the real surface's form, nor one that it can reach.", "known_errors": "This kind's check against measurements passed for structures, and missed for energies and levels. In r²SCAN+rVV10, 25 bond lengths of adatoms on metals, Si and Ge were off by a mean 1.3% (0.03 Å), and the commonest site was right in all 30 layers, though for I on Ni(100) the lowest structure was a rebuilt one, and not the measured overlayer. It overbound H, O, Cl and I on metals by a mean 12% of the bond to the free atom (0.41 eV in 14 cases, against a mark of 8%), and by 28% in the four with a halogen. On those 14, rev-vdW-DF2 erred by 12% and RPBE by 5%. They take the lowest calculated coverage, which can be below the measured one. In r²SCAN+rVV10, eight changes of a work function, ionisation energy or electron affinity were off by a mean 38% (0.51 eV, against a mark of 25%), and 11 of 12 measured signs were right. The largest error was 87% (2.6 eV), for O on diamond, where the search found a rebuilt layer that the real surface needn't have. Against nine measured enthalpies of reactions among main-group gases, the bare electronic energies were off by a mean 2% (0.16 eV) in r²SCAN+rVV10, 8% in RPBE, 5% in rev-vdW-DF2 and 2% in HSE06. Against four of tungsten's fluorides, which also lack spin–orbit coupling, r²SCAN+rVV10 overbound by a mean 7% (0.9 eV). Removal energies haven't been checked against measurements, and aren't etch rates. They can jump by several eV between coverages, with how well the hole heals. Of about 1,600 whose remaining atoms another calculation also reached, a fifth were over 10% lower with the rest in its lowest known form. RPBE's removal energies can be far below the others'. In one test each on Si, TiN and HfO₂, relaxing the slabs in RPBE at its own volume raised them by 1, 5 and 19% (up to 0.65 eV), which closed under a fifth of that difference. A second search, twice as hard and from another seed, ended over 0.05 eV a cell above or below the first in 3 of 78 plain overlayers, and in 33 of 76 rebuilt layers. Those 33 differed by a median 3% of the mean reaction energy (0.04 eV), and four by over 10%. On the same structures and one k-point, VASP differed from our DFT code by a mean 0.7% in both 173 reaction energies (0.01 eV) and 100 removal energies (0.03 eV). Lower structures can still have been missed. A rebuilt layer's shift of levels depends on the structure that its search ended in, which all the methods share. In 76 such layers a second search moved it by a mean 22% (0.24 eV) in r²SCAN+rVV10, and by up to 2 eV, with a change of sign. It moved 78 plain overlayers' shifts by a mean 4%, and seven of those by 0.05 to 0.5 eV.", "lowest_structure_in_r²SCAN+rVV10": "Back bonds broken in the cell: 20. Added atoms that lie beneath a neighbour: 5. Atoms other than H, N, O, S and halogens that lie over 1.2 Å from the starting places that they best match: 3 Al (up to 5.6 Å; 3 lifted by over 1.5 Å, and at most 4.0).", "reaction_energies_eV (negative is downhill)": [{"reaction": "1/2 Br₂(g) → Br(surface)", "mean_from_the_starting_surface": {"r²SCAN+rVV10": -1.99, "RPBE": -1.5, "rev-vdW-DF2": -1.84}, "methods_on_its_sign": "they agree", "mean_from_8_to_12_in_the_cell": {"r²SCAN+rVV10": -1.84, "RPBE": -1.34, "rev-vdW-DF2": -1.73}}, {"reaction": "Br(g) → Br(surface)", "mean_from_the_starting_surface": {"r²SCAN+rVV10": -3.16, "RPBE": -2.62, "rev-vdW-DF2": -3.08}, "methods_on_its_sign": "they agree"}, {"reaction": "HBr(g) → Br(surface) + 1/2 H₂(g)", "mean_from_the_starting_surface": {"r²SCAN+rVV10": -1.47, "RPBE": -1.03, "rev-vdW-DF2": -1.4}, "methods_on_its_sign": "they agree"}], "taking_off_an_atom": {"about": "The energy to take one atom of the surface into the gas, alone or with ligands from within 5 Å. PET-MAD-S ranked up to 12 unlike atoms that have enough within that reach, mostly with only their own and the nearest others, and DFT relaxed what the easiest of those left behind. That had no further search, so each value is an upper bound on its reaction's energy in this cell. A lone atom was taken from a modified site. Bonds and moves are net changes, since a like atom can drop into the hole. Only these products were tried.", "from_this_surface": [{"leaves_as": "AlBr₃(g)", "its_unpaired_electrons_in_r²SCAN+rVV10": 0, "energy_eV": {"r²SCAN+rVV10": 1.18, "RPBE": -0.32, "rev-vdW-DF2": 1.08}, "methods_on_the_sign": "they disagree, though the two with dispersion agree", "bonds_cut": {"Al–Br": 1}, "its_ligands": "It had 3 of its 3 ligands already.", "atoms_tried": 4, "largest_move_of_the_rest_Å": 2.56}, {"leaves_as": "AlBr(g)", "its_unpaired_electrons_in_r²SCAN+rVV10": 0, "energy_eV": {"r²SCAN+rVV10": 2.72, "RPBE": 1.8, "rev-vdW-DF2": 2.19}, "methods_on_the_sign": "they agree", "bonds_cut": {"Al–Br": 3}, "net_bonds_gained_by_the_rest": {"Al–Br": 2, "Al–Al": -3}, "its_ligands": "It had 1 of its 1 ligand already.", "atoms_tried": 4, "largest_move_of_the_rest_Å": 0.92}], "from_the_starting_surface": [{"leaves_as": "Al(g)", "its_unpaired_electrons_in_r²SCAN+rVV10": 1, "energy_eV": {"r²SCAN+rVV10": 3.92, "RPBE": 3.27, "rev-vdW-DF2": 3.48}, "methods_on_the_sign": "they agree", "bonds_cut": {"Al–Al": 7}, "atoms_tried": 3, "largest_move_of_the_rest_Å": 0.09}]}, "the_modified_layer": {"about": "All in r²SCAN+rVV10, as means over each group. For the surface's own atoms, two numbers are the values before and after the modification. Bonds are judged by distance. A back bond joins two of the starting surface's atoms, other than H and terminal groups, and counts as broken once it's 25% longer or another atom has gone into it. ICOHP (more negative for a stronger covalent bond, and not a bond energy) and the bond order ICOBI come from our DFT code's own, still provisional projection, and compare only between bonds of the same elements. Bader's charges are left out where their basins are in doubt. Löwdin's depend on the projection, and show only trends.", "added_atoms": [{"atoms": "6 Br, bonded to 1 Al", "height_over_those_Å": 1.23, "Bader_charge_e": -0.77, "Löwdin_charge_e": -0.21, "Br–Al": {"length_Å": 2.253, "range_Å": [2.23, 2.29], "ICOHP_eV": -6.65, "ICOBI": 0.95}}, {"atoms": "4 Br, bonded to 2 Al, with at least one of those over 0.6 Å above it", "height_over_those_Å": 0.52, "Bader_charge_e": -0.83, "Löwdin_charge_e": -0.06, "Br–Al": {"length_Å": 2.482, "range_Å": [2.34, 2.64], "ICOHP_eV": -4.27, "ICOBI": 0.58}}, {"atoms": "1 Br, bonded to 1 Al, with at least one of those over 0.6 Å above it", "height_over_those_Å": -2.28, "Bader_charge_e": -0.82, "Löwdin_charge_e": -0.26, "Br–Al": {"length_Å": 2.33, "ICOHP_eV": -5.73, "ICOBI": 0.77}}, {"atoms": "1 Br, bonded to 2 Al", "height_over_those_Å": 0.84, "Bader_charge_e": -0.81, "Löwdin_charge_e": -0.06, "Br–Al": {"length_Å": 2.436, "range_Å": [2.38, 2.5], "ICOHP_eV": -4.53, "ICOBI": 0.61}}], "lowest_and_highest_added_atom_over_the_starting_top_Å": [1.66, 5.62], "mean_distance_to_the_nearest_like_added_atom_Å": {"Br": 3.71}, "the_surface's_atoms": [{"atoms": "5 Al, bonded to 1 Br of the added atoms", "rise_Å": -0.04, "Bader_charge_e": [-0.07, 0.33], "change_of_Löwdin_charge_e": 0.08, "back_bonds_an_atom": {"before": 7.0, "kept": 6.2, "broken": 0.8}, "kept_back_bonds": {"to": "Al", "length_Å": [2.785, 2.765], "ICOHP_eV": [-2.15, -2.32], "ICOBI": [0.357, 0.366]}}, {"atoms": "3 lifted Al, bonded to 4 Br of the added atoms", "rise_Å": 3.93, "Bader_charge_e": [-0.07, 2.37], "change_of_Löwdin_charge_e": 0.62, "back_bonds_an_atom": {"before": 7.0, "kept": 0.0, "broken": 7.0}}], "broken_back_bonds_in_the_cell": 20}, "levels_eV": {"work_function_before_and_after": {"r²SCAN+rVV10": [4.18, 5.56], "RPBE": [4.03, 5.36], "rev-vdW-DF2": [4.26, 5.58]}, "its_change": {"r²SCAN+rVV10": 1.38, "RPBE": 1.33, "rev-vdW-DF2": 1.33}}, "other_structures": {"others_that_r²SCAN+rVV10_relaxed_to_within_0.01_to_0.2_eV_a_cell": 3}, "structure": {"about": "Relaxed in r²SCAN+rVV10, in Cartesian Å, and without its 40 deepest atoms.", "cell": [[11.281, 0.0, 0.0], [0.0, 7.977, 0.0], [0.0, 0.0, 29.0]], "added": ["Br 1.82 1.14 17.43", "Br 4.47 5.32 17.16", "Br 9.50 2.94 16.87", "Br 0.79 5.61 16.61", "Br 5.49 1.68 16.44", "Br 8.45 6.59 16.44", "Br 2.73 3.41 14.36", "Br 10.99 0.58 14.35", "Br 3.28 7.41 14.30", "Br 6.36 4.45 14.05", "Br 10.19 4.61 13.54", "Br 7.17 0.42 13.48"], "others": ["Al 9.81 4.91 15.82", "Al 1.41 7.73 15.73", "Al 4.76 3.66 15.67", "Al 2.93 3.95 11.84", "Al 2.75 7.95 11.82", "Al 0.01 0.02 11.79", "Al 5.63 4.01 11.72", "Al 8.55 7.97 11.70", "Al 1.41 5.91 10.57", "Al 4.25 1.91 10.55", "Al 1.41 2.04 10.53", "Al 4.24 6.03 10.51", "Al 9.89 5.97 10.48", "Al 9.89 2.01 10.44", "Al 7.05 2.06 10.41", "Al 7.06 5.95 10.41", "Al 5.66 0.01 9.11", "Al 11.26 3.99 9.11", "Al 8.50 4.00 9.08", "Al 2.85 3.98 9.02", "Al 2.79 7.97 9.01", "Al 0.01 7.97 8.98", "Al 8.43 0.01 8.96", "Al 5.62 3.99 8.91"]}, "run_times": ["r²SCAN+rVV10 relaxation of the starting surface in our DFT code, with other functionals' single points (64 atoms): 290 s on 16 vCPUs (AMD EPYC).", "r²SCAN+rVV10 relaxations of a gas in our DFT code, with other functionals' single points, 7 runs (1 to 4 atoms): 29 to 1,029 s each on 8 vCPUs (AMD EPYC, AMD EPYC 9755).", "relaxations with the treatment undone, on the learned potential PET-MAD-S (1.6): 28 s on 32 vCPUs (AMD EPYC 9755).", "r²SCAN+rVV10 relaxations of the surfaces that products leave behind, in our DFT code, with other functionals' single points, 2 runs (63 to 74 atoms): 539 to 899 s each on 32 vCPUs (AMD EPYC, Intel Xeon).", "basin hopping on the learned potentials PET-MAD-XS and PET-MAD-S (1.6), 3 runs (76 atoms): 308 to 1,615 s each on 16 vCPUs (Intel Xeon).", "random changes to structures, with no calculation: 5 s on 4 vCPUs (Intel Xeon).", "relaxations with a learned potential, and not DFT, 3 runs (76 atoms): 1 to 18 s each on one shared H100.", "r²SCAN+rVV10 relaxations of a coverage's candidates in our DFT code, with other functionals' single points (76 atoms): 1,831 s on 32 vCPUs (AMD EPYC 9755)."]}